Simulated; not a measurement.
{"material": "amorphous N₄₉Si₄₆B₅ at 2.811 g/cm³", "nominal_atomic_percent": {"B": 5.0, "N": 49.0, "Si": 46.0}, "how_its_cells_were_made": "Learned potentials (NEPs) cooled 6 melts of about 100 atoms (starting temperature 4300 to 4900 K) at 9.5 to 42 K/ps, at the stated density. Of several coolings of each, the amorphous one of lowest energy was annealed by the learned potential PET-MAD. The amorphous ones were 3 from NEP89 and 3 from the NEP fitted to PBEsol. VASP, in r²SCAN+rVV10 without spin, then relaxed each glass's atoms at 0 K. Springs hindered gas molecules from forming while it was hot. The density is an input. So fast a quench leaves far more dangling bonds than a real film has, and the composition may really crystallise or unmix.", "cell": "Number 5 of 6. One cell's values scatter about the glass's.", "atoms_in_the_cell": {"B": 5, "N": 49, "Si": 46}, "structure": {"method": "A learned potential's quench, last relaxed in r²SCAN+rVV10 by our DFT code.", "cubic_cell_side_angstrom": 10.628, "positions_angstrom": {"B": [[0.51, 2.28, 4.7], [6.4, 7.93, 2.26], [6.08, 10.03, 8.14], [7.5, 2.8, 6.94], [4.95, 9.62, 1.99]], "N": [[0.79, 10.24, 0.66], [3.03, 7.79, 7.57], [1.43, 5.57, 7.72], [8.21, 4.88, 8.61], [10.42, 0.1, 8.49], [10.46, 7.66, 4.2], [7.56, 1.34, 9.73], [9.79, 3.0, 9.88], [1.54, 6.71, 9.95], [10.08, 7.58, 1.33], [2.84, 7.65, 4.72], [6.21, 2.72, 7.65], [9.15, 9.79, 2.88], [7.6, 7.5, 2.97], [3.27, 4.12, 9.44], [5.17, 7.57, 5.65], [5.91, 3.63, 10.31], [7.64, 1.62, 3.47], [7.51, 10.24, 7.6], [3.99, 10.18, 4.65], [9.26, 1.32, 1.3], [6.31, 10.3, 1.82], [5.45, 1.83, 5.29], [3.76, 10.03, 1.19], [8.7, 2.23, 7.52], [5.11, 8.42, 2.85], [10.6, 3.47, 5.26], [4.65, 5.89, 0.62], [2.74, 10.1, 9.18], [10.4, 1.48, 3.75], [7.67, 3.5, 5.64], [5.46, 6.02, 8.95], [1.39, 9.92, 3.73], [4.55, 1.52, 9.75], [8.59, 9.49, 0.11], [1.72, 1.92, 9.84], [9.83, 5.61, 6.23], [0.25, 8.08, 7.14], [8.23, 7.95, 5.97], [8.87, 5.27, 3.76], [1.82, 1.79, 5.13], [6.85, 10.08, 4.84], [1.92, 7.96, 2.1], [6.38, 7.99, 0.78], [9.75, 10.18, 5.73], [5.75, 9.82, 9.57], [3.45, 2.22, 7.41], [4.96, 10.12, 7.18], [1.95, 10.16, 6.57]], "Si": [[9.27, 4.44, 2.27], [9.17, 4.4, 5.19], [2.38, 0.14, 5.01], [1.77, 5.04, 9.33], [9.86, 7.27, 5.93], [4.24, 5.33, 2.17], [4.19, 10.52, 10.12], [2.22, 2.96, 6.41], [6.69, 2.7, 4.42], [3.62, 4.59, 5.41], [8.61, 0.76, 8.4], [4.36, 8.44, 4.38], [4.72, 4.79, 9.92], [8.5, 2.33, 0.16], [3.58, 6.88, 6.15], [5.35, 0.13, 5.55], [1.48, 8.07, 3.79], [0.76, 3.31, 10.42], [0.43, 4.39, 6.87], [7.34, 10.59, 3.22], [6.88, 9.56, 0.27], [9.16, 2.18, 2.8], [7.19, 4.09, 0.85], [9.43, 3.63, 8.32], [9.68, 10.32, 1.15], [1.18, 0.28, 9.64], [0.9, 4.56, 1.86], [3.24, 9.53, 7.59], [6.1, 4.35, 2.9], [9.3, 7.89, 2.83], [0.28, 9.82, 7.03], [7.31, 6.0, 3.86], [3.21, 2.4, 9.12], [6.1, 6.61, 10.49], [4.84, 2.84, 6.58], [1.04, 6.82, 1.03], [1.44, 7.22, 8.15], [2.8, 4.05, 3.18], [2.08, 9.6, 1.64], [8.34, 5.86, 10.13], [8.06, 9.64, 6.04], [6.8, 6.89, 5.94], [6.09, 2.24, 9.35], [9.49, 7.94, 10.24], [6.99, 6.0, 8.11], [10.32, 10.46, 4.09]]}}, "density": {"method": "It's an input.", "g_per_cm3": 2.81}, "pressure": {"method": "The static pressure at that density, in r²SCAN+rVV10 by our DFT code.", "known_error": "It was within 1.5 GPa of VASP's in 19 films. It depends on the quench, and isn't a prediction of a deposited film's stress.", "gpa": -3.1}, "thermal_conductivity": {"method": "Calculated by the harmonic theory of Allen and Feldman, in r²SCAN+rVV10 without spin, by our plane-wave PAW DFT code. That relaxed the cell's atoms again at its volume, to 0.003 eV/Å, and found its force constants by perturbation theory, at 500 eV and the k-point (¼, ¼, ¼). They were interpolated to 4×4×4 wavevectors, with the long-ranged forces of the Born charges. A mode's diffusivity sums its couplings to the others by the heat flux, and we gave that sum's delta function a Gaussian's standard deviation of 1.7 meV, which is four spacings of the lower half of the modes. The modes have Bose–Einstein statistics, and the structure is frozen at every temperature. Anharmonicity, the long free paths of sound waves, any electrons' heat and a film's interfaces are left out.", "known_error": "It failed its check, and can read far too low. For 17 films of silicon nitride, silicon and carbon at room temperature, it gave a median 0.7 of the measured value, and 0.4 to 1.0 for eight in ten. It told them apart no better than one constant does. Hydrogenated silicon came out at a third of the measured value, and a bulk diamond-like carbon at under a tenth. Three carbon films read 0.8 to 1.5 at room temperature, and 0.4 to 0.9 at 100 K.", "cautions": ["Some of these results are doubtful; see the notes after them."], "at_300_k_w_per_m_k": 1.19, "along_x_y_and_z_at_300_k_w_per_m_k": [1.32, 1.08, 1.16], "by_temperature_w_per_m_k": {"100 K": 0.457, "150 K": 0.729, "200 K": 0.931, "250 K": 1.08, "300 K": 1.19, "400 K": 1.33, "500 K": 1.41, "600 K": 1.46}, "notes_on_the_results": {"cautions": ["In this cell, halving or doubling the Gaussian changes the value at 100 K by 14%."]}}, "dielectric_response": {"method": "Perturbation theory in r²SCAN+rVV10 by our DFT code, on a shifted 2×2×2 mesh, with the ions' part from the harmonic modes at Γ. One soft mode can dominate that part in a cell.", "known_error": "These weren't checked against measurements, and defect levels in a quenched cell's gap can inflate them. In 16 cells the electronic constant was a median 7% above that of a method in VASP, and the static one 11%.", "electronic_dielectric_constant": 6.45, "static_dielectric_constant": 11.1, "mean_born_charges_e": {"B": 2.31, "N": -2.68, "Si": 2.6}}, "run_times": ["r²SCAN+rVV10 relaxation, perturbation theory with a field and Allen–Feldman sums in our DFT code (100 atoms): 644 s on 16 vCPUs (AMD EPYC)."]}